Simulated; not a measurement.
{"material": "amorphous Sn₆₁Ge₂₅In₁₄ oxide", "nominal_atomic_percent": {"Ge": 8.53, "In": 4.78, "O": 65.87, "Sn": 20.82}, "how_its_cells_were_made": "The learned potential PET-MAD-S 1.6 cooled 6 melts of about 101 atoms (starting temperature 3400 to 3700 K) at 74 to 82 K/ps, with its pressure corrected to DFT's, to 45% of their starting temperature, and then to 300 K in a few ps. VASP, in r²SCAN+rVV10 without spin, then relaxed each glass's atoms and volume at 0 K. Springs kept the hot anions from pairing. So fast a quench leaves more disorder than a real glass has, and the composition may really crystallise or unmix.", "cells": 6, "density": {"method": "The volume that VASP's r²SCAN+rVV10 gave after the learned potential's quench.", "known_error": "It was 4% from the measured density (root mean square) in 45 oxide glasses and dense films.", "g_per_cm3": 6.25}, "thermal_conductivity": {"method": "Calculated by the harmonic theory of Allen and Feldman, in r²SCAN+rVV10 without spin, by our plane-wave PAW DFT code. That relaxed each cell's atoms again at its volume, to 0.003 eV/Å, and found its force constants by perturbation theory, at 500 eV and Γ. They were interpolated to 4×4×4 wavevectors, with the long-ranged forces of the Born charges. A mode's diffusivity sums its couplings to the others by the heat flux, and we gave that sum's delta function a Gaussian's standard deviation of 1.1 meV, which is four spacings of the lower half of the modes. The modes have Bose–Einstein statistics, and the structure is frozen at every temperature. Anharmonicity, the long free paths of sound waves, any electrons' heat and a film's interfaces are left out.", "known_error": "It usually reads low, and it failed its check on films. For about 55 bulk oxide glasses at room temperature, it gave a median 0.8 of the measured value, and 0.65 to 1.1 for eight in ten. About a quarter of those were measured as diffusivities, which we multiplied by our own heat capacities. For 19 oxide and nitride films the median was 0.8 too, but that range was 0.5 to 1.6, and it predicted the changes between one laboratory's films no better than assuming none. In–Zn and In–Ga–Zn oxides read 0.45 to 0.75, and no oxide of Hf or Zr could be checked. Other temperatures are nearly unchecked, and the cold values can be much lower still, as Si₃N₄'s was at 100 K.", "numerical_tests": "In tests on three to fourteen oxide cells each, other k-points, a higher cutoff or HSE06 moved the value at 300 K by under 2%. Twice the atoms moved Al₂O₃'s by 2%, and SiO₂'s by −1 ± 8%. VASP's force constants, with our own sum, agreed within 3% in two cells.", "at_300_k_w_per_m_k": 0.792, "its_standard_error_over_the_cells": 0.006, "by_cell_at_300_k_w_per_m_k": {"1": 0.775, "2": 0.819, "3": 0.795, "4": 0.778, "5": 0.793, "6": 0.791}, "thermal_diffusivity_at_300_k_mm2_per_s": 0.321, "by_temperature_w_per_m_k": {"100 K": 0.431, "150 K": 0.575, "200 K": 0.674, "250 K": 0.743, "300 K": 0.792, "400 K": 0.852, "500 K": 0.885, "600 K": 0.905}}, "minimum_thermal_conductivity": {"method": "Cahill and Pohl's formula, for comparison, with the speeds of sound from Voigt's averages of VASP's r²SCAN+rVV10 elastic constants. For those a learned potential proposed how the ions follow a strain.", "known_error": "For about 75 oxides and nitrides, the value at 300 K was a median 1.0 times the measured one, and 0.7 to 1.6 for eight in ten. Such cells' Young's moduli average about a fifth under the measured ones, so the speeds are probably a tenth low.", "longitudinal_and_transverse_speeds_km_per_s": [5.14, 2.67], "at_300_k_w_per_m_k": 0.96, "at_high_temperature_w_per_m_k": 1.1}, "thermodynamics": {"method": "Our harmonic sums over the same r²SCAN+rVV10 modes of our DFT code, at constant volume.", "known_error": "They weren't checked against measurements. They leave out anharmonicity, expansion, the glass transition and the configurational entropy.", "heat_capacity_j_per_g_k": {"100 K": 0.163, "150 K": 0.245, "200 K": 0.309, "250 K": 0.358, "300 K": 0.395, "400 K": 0.443, "500 K": 0.47, "600 K": 0.487}, "vibrational_entropy_at_300_k_j_per_k_and_mole_of_atoms": 19.3, "zero_point_energy_mev_per_atom": 70.8}, "vibrations": {"method": "Our sums over the same harmonic r²SCAN+rVV10 modes and Allen–Feldman diffusivities of our DFT code, with the cells pooled. A participation ratio is 1 where all atoms share a mode's energy equally.", "known_error": "They weren't checked against measurements. In four cells of various glasses, VASP's wavenumbers agreed within about 5 cm⁻¹ (root mean square). So small a cell describes the lowest band poorly, and overstates a localised mode's participation ratio.", "columns": ["per cent of the modes", "their mean diffusivity in mm²/s", "per cent of the conductivity at 300 K", "their mean participation ratio at Γ", "per cent of the infrared intensity at Γ, by the Born charges of every cell"], "by_wavenumber_per_cm": {"0 to 50": [1.4, 0.997, 5.7, 0.15, 0.2], "50 to 100": [7.1, 0.532, 15.6, 0.26, 1.1], "100 to 150": [9.5, 0.451, 17.4, 0.31, 2.0], "150 to 200": [9.4, 0.398, 14.7, 0.38, 3.8], "200 to 250": [9.4, 0.315, 11.3, 0.4, 6.5], "250 to 300": [8.2, 0.26, 7.8, 0.39, 7.6], "300 to 350": [6.6, 0.22, 5.0, 0.35, 7.6], "350 to 400": [5.3, 0.2, 3.4, 0.29, 7.6], "400 to 450": [5.7, 0.21, 3.6, 0.27, 9.7], "450 to 500": [6.4, 0.23, 4.1, 0.27, 10.9], "500 to 550": [5.6, 0.236, 3.4, 0.25, 10.1], "550 to 600": [5.2, 0.249, 3.0, 0.23, 8.7], "600 to 650": [4.4, 0.216, 2.0, 0.19, 6.1], "650 to 700": [4.6, 0.163, 1.4, 0.17, 5.2], "700 to 750": [4.0, 0.139, 0.9, 0.14, 4.5], "750 to 800": [3.0, 0.099, 0.4, 0.09, 3.0], "800 to 850": [2.3, 0.056, 0.2, 0.05, 2.4], "850 to 900": [1.4, 0.04, 0.1, 0.03, 1.9], "900 to 950": [0.5, 0.039, 0.0, 0.02, 0.9], "950 to 1000": [0.1, 0.024, 0.0, 0.01, 0.2]}}, "dielectric_response": {"method": "Perturbation theory in r²SCAN+rVV10 by our DFT code, on a shifted 2×2×2 mesh, with the ions' part from the harmonic modes at Γ. One soft mode can dominate that part in a cell, so these are medians over every cell.", "known_error": "These weren't themselves checked against measurements. In 356 oxide cells both constants were a median 2% above those of a method in VASP, whose static constant erred by about 25% against measured oxides. That one was 1.6 to 1.8 times too high for five of nine films with much La or Zr, and only 0.4 to 0.6 of the four highest measured constants, those of Nb₂O₅, SrTa₂O₆, LaLuO₃ and a bismuth borate.", "electronic_dielectric_constant": 4.16, "static_dielectric_constant": 14.4, "mean_born_charges_e": {"Ge": 3.73, "In": 3.45, "O": -2.04, "Sn": 4.13}}, "run_times": ["r²SCAN+rVV10 relaxation, perturbation theory with a field and Allen–Feldman sums in our DFT code, 6 runs (100 to 102 atoms): 575 to 748 s each on 16 vCPUs (AMD EPYC)."]}